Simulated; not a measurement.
{"formula": "CsAg2CeBr6", "space_group": "R3", "property": "relaxed structure and formation energy", "method": {"name": "r²SCAN+U (U = 1 eV on Ce)", "program": "dft", "known_error": "On oxides and halides of Ce and uranium in our tests, it missed measured formation enthalpies by 0.04 eV per atom on average."}, "notes": ["A learned potential took the relaxation's first steps, and DFT finished it. No distortion of lower symmetry was looked for, except any that an order of spins or orbitals brings, so the crystal may be unstable against one.", "The hull is built from a list of measured and predicted phases of these elements, in the same method. Most of those were relaxed by a learned potential and then loosely by DFT, which in a few left the potential's cell as it was.", "The energies of the metals with a U, and of O₂, F₂ and Cl₂, each have a shift that is fitted to measured formation enthalpies.", "A label such as Ag1 counts that element's sites, in the structure's order.", "The formation energy is relative to bcc Cs, fcc Ag, Ce's fitted energy and solid Br₂.", "Our list of phases has no other structure of this formula, so none was compared.", "The electrons with a U may settle in several states, and this is the lowest that a search found in this cell. The moment on Ce is the spin alone, without the orbital moment, which opposes the spin and is usually larger.", "In our tests on UO₂, CeO₂ and CeF₃, the gap in r²SCAN+U was about 1 to 3 eV too narrow (against the measured gaps in Chen and Kaltsoyannis, J. Phys. Chem. C 126, 11426, 2022; Lukens et al., Chemical Science, 2023; and Itoh et al., Journal of Luminescence, 2009).", "r²SCAN+U can choose the wrong magnetic order, or give one to a crystal that really has none."], "caution": "Some of these results are doubtful; see the notes after them.", "structure": {"cell": {"a": 7.542, "c": 20.607}, "sites": [["Cs", "3a", 0, 0, 0], ["Ag", "3a", 0, 0, 0.2089], ["Ag", "3a", 0, 0, 0.7288], ["Ce", "3a", 0, 0, 0.5384], ["Br", "9b", 0.0103, 0.325, 0.8045], ["Br", "9b", 0.1256, 0.7893, 0.2995]], "relaxed_in": "r²SCAN+U (U = 1 eV on Ce)", "before_relaxation": {"source": "a calculated one from the Alexandria database", "space_group": "R3", "cell": {"a": 7.607, "c": 20.807}, "sites": [["Cs", "3a", 0, 0, 0], ["Ag", "3a", 0, 0, 0.2073], ["Ag", "3a", 0, 0, 0.7277], ["Ce", "3a", 0, 0, 0.5369], ["Br", "9b", 0.0066, 0.3252, 0.8027], ["Br", "9b", 0.1238, 0.7854, 0.2968]]}}, "values": {"formation_energy_eV_per_atom": -1.47, "energy_above_hull_meV_per_atom": 47, "band_gap_eV": 2.03, "gap_is_direct": true, "least_direct_gap_eV": 2.03, "density_g_per_cm3": 4.75, "volume_Å3_per_atom": 33.83, "magnetic_order": "ferromagnetic", "kind_of_order_is_decided_in_this_method": false, "net_moment_μB_per_formula_unit": 1.0, "dimensions_of_bonding": 3, "is_polar": true, "nearest_neighbours_Å": {"Ag–Br": 2.87, "Ce–Br": 2.92, "Cs–Br": 3.52}, "neighbours": {"Cs": "9 Br (3 at 3.52, 3 at 3.79 and 3 at 4.15 Å) [3 more Br at 4.70 Å]", "Ag1": "6 Br (3 at 2.90 and 3 at 2.91 Å) [AgBr₆ octahedron, angles 80 to 101°]", "Ag2": "6 Br (3 at 2.87 and 3 at 2.94 Å) [AgBr₆ octahedron, angles 80 to 105°]", "Ce": "6 Br (3 at 2.92 and 3 at 2.97 Å) [CeBr₆ octahedron, angles 79 to 102°]", "Br1": "2 Ag at 2.87 and 2.91 Å, 1 Ce at 2.97 Å and 1 Cs at 3.79 Å", "Br2": "2 Ag at 2.90 and 2.94 Å, 1 Ce at 2.92 Å and 2 Cs at 3.52 and 4.15 Å"}, "shortest_distances_of_other_pairs_Å": {"Ag–Ce": 3.92}, "lowest_mixture_of_other_formulas": [{"formula": "AgBr", "space_group": "Fm-3m", "share_of_atoms": 0.4, "formation_energy_eV_per_atom": -0.456, "structure_is_from": "the Materials Project"}, {"formula": "CsCe2Br7", "space_group": "Pnma", "share_of_atoms": 0.333, "formation_energy_eV_per_atom": -2.243}, {"formula": "Cs2CeBr5", "space_group": "Pnma", "share_of_atoms": 0.267, "formation_energy_eV_per_atom": -2.199, "structure_is_by_analogy": true}], "energy_above_that_mixture_meV_per_atom": 47}, "notes_on_the_results": {"notes": ["Through its 6 Br, Ag1 shares edges with 3 Ce, and corners with 6 Ag (Ag–Br–Ag 133 to 167°). Through its 6 Br, Ag2 shares a face with 1 Ce, and corners with 6 Ag (Ag–Br–Ag 133 to 167°) and 3 Ce. Through its 6 Br, Ce shares a face with 1 Ag, edges with 3 Ag, and corners with 3 Ag. That count leaves out Cs.", "The magnetic order is undecided, since the lowest states are too close to rank with confidence. The spins lie 7.5 Å or more apart and hardly couple, so they would be paramagnetic at all but the lowest temperatures.", "Occupations of the f shells' natural orbitals, out of 1 for each spin, with U = 1 eV on Ce: Ce, majority 1.00, 0.03 × 3, 0.01 × 3 and minority 0.02 × 3, 0.01 × 3, 0.00.", "The band gap is direct, at a point near k = (0, 0, 0.42). Both edges of the gap belong to the majority spin. Here k is in the reciprocal axes of the conventional cell."]}, "run_times": {"relaxation_and_ground_state": ["The learned potential PET-MAD, first guess at the structure, which DFT may not use (10 atoms): 14 s on 4 vCPUs (AMD EPYC).", "r²SCAN+U single point, 8 runs: from 18 s (10 atoms, 16 k-points, spin-polarised, light settings) to 2.5 min (10 atoms, 3×3×3 k-mesh, spin-polarised) on 4 vCPUs (Intel Xeon), summing to 6.2 min.", "r²SCAN+U single point, 5 runs (spin-polarised): from 26 s (20 atoms, 16 k-points, light settings) to 5.8 min (20 atoms, 64 k-points) on 16 vCPUs (Intel Xeon), summing to 8.7 min.", "r²SCAN+U search for the lowest filling of the orbitals, 2 runs (10 atoms, 2×2×2 k-mesh, spin-polarised, light settings): 26 s to 2.9 min each on 4 vCPUs (Intel Xeon).", "r²SCAN+U relaxation (10 atoms, 3×3×3 k-mesh, spin-polarised, 8 steps): 1.8 min on 16 vCPUs (Intel Xeon).", "r²SCAN+U single point with band energies, 3 runs (10 atoms, 128 k-points, spin-polarised): from 22 s (bands at 36 k-points) to 43 s (bands at 46 k-points) on 16 vCPUs, summing to 98 s.", "Together these used 3.9 vCPU-hours."]}}